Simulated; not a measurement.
{"formula": "ZnTe", "space_group": "Pmmn", "property": "effective masses", "method": {"name": "r²SCAN+rVV10 without spin–orbit coupling or phonons, as the bare bands' conductivity masses, averaged over each edge's carriers at 300 K", "program": "The DFT code and BoltzTraP2 26.3.1", "known_error": "In our tests against HSE06 with spin–orbit coupling, r²SCAN's mean masses were 8% off for the electrons of 12 semiconductors and 13% off for the holes of nine, which were mostly too light."}, "notes": ["A carrier's mass is the harmonic mean over directions.", "The distance to the next band is the least at one k-point, among the states within 0.1 eV of the edge.", "Spin–orbit coupling on its heavy atoms can change the masses markedly.", "Coordinates of k are in the reciprocal axes of the conventional cell.", "The remaining notes are on the crystal's structure and ground state.", "The gap in r²SCAN+rVV10 is typically 20 to 30% too narrow, by our tests.", "With spin–orbit coupling a gap in r²SCAN+rVV10 is usually too narrow, so it needn't be nearer the real one than the gap without."], "structure": {"origin_choice": 2, "cell": {"a": 4.28, "b": 13.344, "c": 6.295}, "sites": [["Zn", "2a", 0.25, 0.25, 0.058], ["Zn", "4e", 0.25, 0.6069, 0.458], ["Te", "2b", 0.25, 0.75, 0.1785], ["Te", "4e", 0.25, 0.0889, 0.3031]], "relaxed_in": "r²SCAN+rVV10", "starting_structure": "a calculated one from the Alexandria database"}, "values": {"electron_mass_mₑ": 0.32, "electron_masses_by_direction_mₑ": {"along a": 0.17, "along c": 0.47, "along b": 0.84}, "electron_density_of_states_mass_mₑ": 0.63, "effective_density_of_conduction_states_at_300_K_per_cm3": 1.3e+19, "conduction_bottom_at": "zone-boundary point k = (0, 0.5, 0.5)", "distance_to_the_next_conduction_band_eV": 0.0, "hole_mass_mₑ": 0.39, "hole_masses_by_direction_mₑ": {"along a": 0.17, "along c": 0.82, "along b": 2.2}, "hole_density_of_states_mass_mₑ": 0.63, "effective_density_of_valence_states_at_300_K_per_cm3": 1.3e+19, "valence_top_at": "Γ", "distance_to_the_next_valence_band_eV": 0.0}, "measured": ["Measured on ZnTe (F-43m): electron mass 0.13 m_e.", "Measured on ZnTe (F-43m): electron mass 0.12 m_e (weighted average over directions).", "Measured on ZnTe (F-43m): electron mass 0.124 m_e (conduction band edge).", "Measured on ZnTe (phase not stated): electron mass 0.122 m_e (3.5 K, cyclotron resonance).", "Measured on ZnTe (F-43m): electron mass 0.12 m_e (average weighted mass).", "Measured on ZnTe (F-43m): electron mass 0.124 m_e.", "Measured on ZnTe (zincblende, F-43m): hole mass 0.6 m_e.", "Measured on ZnTe (phase not stated): hole mass 0.6 m_e (directional geometric average mass).", "Measured on ZnTe (F-43m): hole mass 0.65 m_e (298 K).", "Measured on ZnTe (F-43m): hole mass 0.68 m_e.", "Measured on ZnTe (phase not stated): hole mass 0.6 m_e (weighted average).", "Measured on ZnTe (zincblende, F-43m): hole mass 0.65 m_e (300 K).", "Measured on ZnTe (phase not stated): hole mass 0.6 m_e (300 K, zincblende and wurtzite not distinguished)."], "ground_state": {"method": "r²SCAN+rVV10", "program": "dft", "energy_above_hull_meV_per_atom": 108, "magnetic_order": "none"}, "notes_on_the_results": {"notes": ["Two bands meet at the conduction bottom, to within 5 meV.", "The remaining notes are on the crystal's structure and ground state.", "The crystal lies 108 meV per atom above another structure of this formula, a measured one (COD 1540181) in space group F-43m."]}, "run_times": {"this_property": ["r²SCAN+rVV10 single point with band energies, 6 runs (12 atoms, 24 k-points): from 5 s (bands at 36 k-points) to 36 s (bands at 320 k-points) on 16 vCPUs, summing to 2.5 min.", "r²SCAN+rVV10 single point with band energies (12 atoms, 24 k-points, bands at 1 k-point): 9 s on 4 vCPUs (AMD EPYC).", "BoltzTraP2, band interpolation and Boltzmann transport (12 atoms, 6 bands, 677 irreducible k-points): 14 s on 4 vCPUs (AMD EPYC).", "Together these used 42 vCPU-minutes."]}}